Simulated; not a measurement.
{"series": "the Si 2p line of Si that is bonded to three Si and one O at an interface, from that of the Si₀.₅Ge₀.₅ there, by the stack", "what_changes": "the stack, and the atom's own place and strain", "about": "These values are gathered from the members' own records, and the series may have further members that aren't given here. A pair of members is compared in the methods that have both. The methods disagree on it if two put it in opposite orders, each by more than any stated margin, and it's otherwise too close to tell if one is within that margin. Signs are counted likewise. A percentage is null where the mean size is within the margin. Agreement between methods doesn't show that they're right.", "quantities": [{"quantity": "its shift, in eV", "methods_and_checks": ["XPS binding energies by ΔSCF in VASP 6.6.1, with plane waves to 420 eV and PAW potentials, in the screened hybrid HSE06, the meta-GGA r²SCAN and the GGA PBEsol, each self-consistent. A binding energy is the total energy with one core electron taken from one atom, less the ground state's, with the atoms held. The valence electrons relax about the hole. The hole is spherical and has no spin, and the other core electrons are frozen, so there are no multiplets, spin–orbit splittings, satellites or widths. The structures were relaxed beforehand in our DFT code's HSE06. The runs have the one k-point (¼, ¼, ¼). The electron leaves the cell, and the hole's periodic images are removed by this study's own solution of Komsa and Pasquarello's model, with the layers' calculated optical permittivities. That leaves a lone hole at its nearest interface, with the thick layer on each side going on for ever, and with any layer of under 8.5 Å between them as it is. No layer has free carriers. Each binding energy is calculated as a difference from the same line in a gas, and put on an absolute scale by the measured Si 2p at 107.3 eV in SiH₄ (as given in Ozaki, arXiv:1607.05544, 2016). A shift uses no measured value. The valence edge of Si₀.₅Ge₀.₅ is its bulk's, at the layer's middle in the clean stack, in each functional's own bands, and a crystal's includes spin–orbit coupling. Its distance from this cell's last filled level is our DFT code's, with r²SCAN's for PBEsol. A measurement from the Fermi level is higher by that level's height over the edge. Against measurements, this study's HSE06 values (r²SCAN's at metals) were off on average by 0.32 eV (28.4%) in 55 shifts of atoms at interfaces or defects (with the right sign in 50 of the 51 of 0.3 eV or more), 0.33 eV (12.1%) in 16 shifts between layers (with the right sign in 16 of the 16 of 0.3 eV or more) and 0.42 eV (42% of a typical shift of 1 eV) in 38 lines counted from another element's or from a metal's Fermi level. Our marks are 25% with nine right signs in ten for each of the first two groups, and 0.5 eV for the third. By those, the first misses. Without GeO₂'s values, whose miss led us to change Ge's PAW file, the first group was 0.29 eV (26.6%) off, and the first misses. 49 more measured values have no calculated one. A measured peak's assignment to a bonding is itself often inferred, and some were measured on another shell, as Ga's and Ge's 3d. Of the shifts in the first two groups, Si's 36 were 0.20 eV (10.8%) off. As a test of the frozen core, HSE06's shifts between gas molecules were set against all-electron ΔSCF in PySCF: Si 2p was, on average over 5 shifts, 0.26 eV (12%) too large. Each value is one atom's, in one small model, and atoms of one bonding differ by a few tenths of an eV in a glass. The core is frozen but for the hole."], "members": [{"member": "Si5 in a stack of HfO₂/SiO₂ on Si₀.₅Ge₀.₅(001), 0.6 Å into the Si₀.₅Ge₀.₅ from interface 4", "HSE06": 0.88, "r²SCAN": 0.88, "PBEsol": 0.77}, {"member": "Si7 in a stack of SiO₂ on relaxed Si₀.₅Ge₀.₅(001), 0.8 Å into the Si₀.₅Ge₀.₅ from interface 2", "HSE06": 0.71, "r²SCAN": 0.7, "PBEsol": 0.6}], "agreement": {"margin": 0.1, "all methods": {"on_each_member's_sign": {"agree": 2, "disagree": 0}, "on_each_pair's_order": {"agree": 1, "disagree": 0}}, "r²SCAN against HSE06": {"on_each_member's_sign": {"agree": 2, "disagree": 0}, "on_each_pair's_order": {"agree": 1, "disagree": 0}, "mean_difference": -0.005, "mean_absolute_difference_as_percent_of_the_mean_size": 0.6, "mean_absolute_difference_in_changes_between_members_as_percent_of_their_mean_size": 5.9}, "PBEsol against HSE06": {"on_each_member's_sign": {"agree": 2, "disagree": 0}, "on_each_pair's_order": {"agree": 1, "disagree": 0}, "mean_difference": -0.11, "mean_absolute_difference_as_percent_of_the_mean_size": 13.8, "mean_absolute_difference_in_changes_between_members_as_percent_of_their_mean_size": 0.0}}}]}